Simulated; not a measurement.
{"formula": "UTeBr3", "space_group": "P2/c", "property": "Bader charges", "method": {"name": "r²SCAN+rVV10, with Bader's analysis of the density", "program": "our DFT code", "known_error": "In our tests on over 100 crystals, our DFT code's and VASP's mean charges of an element differed by 0.01 e in the median, and by about 0.3 e at most, in perchlorates, where our DFT code's match a calculation with all the electrons."}, "notes": ["A Bader charge is not an oxidation state: in a salt it's usually smaller, and in an alloy it also counts how the atoms share the space.", "Our own script averages the atoms' charges, and gives any maximum of the density on a bond between two like atoms of a non-metal or metalloid to those atoms.", "The values leave out spin–orbit coupling.", "The remaining notes are on the crystal's structure and ground state.", "A partly filled 5f shell has several states in r²SCAN, and a calculation can end in one that is up to 0.1 eV per atom above the lowest, with another gap and another ranking of the magnetic orders.", "The ground state's moments on uranium are the spins alone, without the orbital moments that spin–orbit coupling brings. The real moments on uranium, and their order, may be quite different, or they may vanish.", "r²SCAN puts the filled 5f levels of uranium too high and the empty ones too low, so the real gap may be much wider than r²SCAN's, as it was by 1.5 to 2 eV in our tests of three dioxides.", "With spin–orbit coupling a gap in r²SCAN+rVV10 is usually too narrow, so it needn't be nearer the real one than the gap without.", "r²SCAN+rVV10 can choose the wrong magnetic order, or give one to a crystal that really has none."], "caution": "The crystal's structure or ground state is in some doubt; see the notes after the results.", "structure": {"cell": {"a": 6.744, "b": 7.51, "c": 14.18, "beta": 100.39}, "sites": [["U", "4g", 0.0863, 0.148, 0.1343], ["Te", "4g", 0.1895, 0.4406, 0.3013], ["Br", "4g", 0.1825, 0.1789, 0.5486], ["Br", "4g", 0.2575, 0.0421, 0.8086], ["Br", "4g", 0.3584, 0.3229, 0.0521]], "relaxed_in": "r²SCAN+rVV10", "starting_structure": "a calculated one from the Alexandria database"}, "values": {"mean_charges_e": {"U": 2.04, "Te": -0.29, "Br": -0.58}, "mean_basin_volumes_Å3": {"U": 21.0, "Te": 41.9, "Br": 37.3}}, "ground_state": {"method": "r²SCAN+rVV10", "program": "our DFT code", "energy_above_hull_meV_per_atom": 118, "magnetic_order": "ferromagnetic", "kind_of_order_is_decided_in_this_method": false}, "notes_on_the_results": {"notes": ["The remaining notes are on the crystal's structure and ground state.", "The crystal's relaxation moved far from the starting structure.", "The magnetic order is undecided, since the lowest states are too close to rank with confidence."]}, "run_times": {"this_property": ["Our DFT code, r²SCAN+rVV10 single point with Bader charges (20 atoms, 72 k-points, spin-polarised): 21 min on 16 vCPUs (Intel Xeon)."]}}